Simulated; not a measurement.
{"material": "amorphous In₇₉Zn₂₁ oxide", "nominal_atomic_percent": {"In": 32.99, "O": 58.25, "Zn": 8.77}, "how_its_cells_were_made": "The learned potential PET-MAD-S 1.6 cooled 6 melts of about 102 atoms (starting temperature 3200 to 3900 K) at 71 to 85 K/ps, with its pressure corrected to DFT's, to 45% of their starting temperature, and then to 300 K in a few ps. VASP, in r²SCAN+rVV10 without spin, then relaxed each glass's atoms and volume at 0 K. Springs kept the hot anions from pairing. So fast a quench leaves more disorder than a real glass has, and the composition may really crystallise or unmix.", "cells": 6, "density": {"method": "The volume that VASP's r²SCAN+rVV10 gave after the learned potential's quench.", "known_error": "It was 4% from the measured density (root mean square) in 45 oxide glasses and dense films.", "g_per_cm3": 6.77}, "thermal_conductivity": {"method": "Calculated by the harmonic theory of Allen and Feldman, in r²SCAN+rVV10 without spin, by our plane-wave PAW DFT code. That relaxed each cell's atoms again at its volume, to 0.003 eV/Å, and found its force constants by perturbation theory, at 500 eV and Γ. They were interpolated to 4×4×4 wavevectors, with the long-ranged forces of the Born charges. A mode's diffusivity sums its couplings to the others by the heat flux, and we gave that sum's delta function a Gaussian's standard deviation of 0.94 to 0.97 meV, which is four spacings of the lower half of the modes. The modes have Bose–Einstein statistics, and the structure is frozen at every temperature. Anharmonicity, the long free paths of sound waves, any electrons' heat and a film's interfaces are left out.", "known_error": "It usually reads low, and it failed its check on films. For about 55 bulk oxide glasses at room temperature, it gave a median 0.8 of the measured value, and 0.65 to 1.1 for eight in ten. About a quarter of those were measured as diffusivities, which we multiplied by our own heat capacities. For 19 oxide and nitride films the median was 0.8 too, but that range was 0.5 to 1.6, and it predicted the changes between one laboratory's films no better than assuming none. In–Zn and In–Ga–Zn oxides read 0.45 to 0.75, and no oxide of Hf or Zr could be checked. Other temperatures are nearly unchecked, and the cold values can be much lower still, as Si₃N₄'s was at 100 K.", "numerical_tests": "In tests on three to fourteen oxide cells each, other k-points, a higher cutoff or HSE06 moved the value at 300 K by under 2%. Twice the atoms moved Al₂O₃'s by 2%, and SiO₂'s by −1 ± 8%. VASP's force constants, with our own sum, agreed within 3% in two cells.", "at_300_k_w_per_m_k": 0.829, "its_standard_error_over_the_cells": 0.01, "by_cell_at_300_k_w_per_m_k": {"1": 0.866, "2": 0.79, "3": 0.844, "4": 0.813, "5": 0.827, "6": 0.836}, "thermal_diffusivity_at_300_k_mm2_per_s": 0.324, "by_temperature_w_per_m_k": {"100 K": 0.468, "150 K": 0.615, "200 K": 0.716, "250 K": 0.784, "300 K": 0.829, "400 K": 0.883, "500 K": 0.912, "600 K": 0.929}}, "minimum_thermal_conductivity": {"method": "Cahill and Pohl's formula, for comparison, with the speeds of sound from Voigt's averages of VASP's r²SCAN+rVV10 elastic constants. For those a learned potential proposed how the ions follow a strain.", "known_error": "For about 75 oxides and nitrides, the value at 300 K was a median 1.0 times the measured one, and 0.7 to 1.6 for eight in ten. Such cells' Young's moduli average about a fifth under the measured ones, so the speeds are probably a tenth low.", "longitudinal_and_transverse_speeds_km_per_s": [5.12, 2.55], "at_300_k_w_per_m_k": 0.92, "at_high_temperature_w_per_m_k": 1.0}, "thermodynamics": {"method": "Our harmonic sums over the same r²SCAN+rVV10 modes of our DFT code, at constant volume.", "known_error": "They weren't checked against measurements. They leave out anharmonicity, expansion, the glass transition and the configurational entropy.", "heat_capacity_j_per_g_k": {"100 K": 0.174, "150 K": 0.251, "200 K": 0.309, "250 K": 0.35, "300 K": 0.378, "400 K": 0.413, "500 K": 0.432, "600 K": 0.443}, "vibrational_entropy_at_300_k_j_per_k_and_mole_of_atoms": 22.6, "zero_point_energy_mev_per_atom": 59.0}, "vibrations": {"method": "Our sums over the same harmonic r²SCAN+rVV10 modes and Allen–Feldman diffusivities of our DFT code, with the cells pooled. A participation ratio is 1 where all atoms share a mode's energy equally.", "known_error": "They weren't checked against measurements. In four cells of various glasses, VASP's wavenumbers agreed within about 5 cm⁻¹ (root mean square). So small a cell describes the lowest band poorly, and overstates a localised mode's participation ratio.", "columns": ["per cent of the modes", "their mean diffusivity in mm²/s", "per cent of the conductivity at 300 K", "their mean participation ratio at Γ", "per cent of the infrared intensity at Γ, by the Born charges of every cell"], "by_wavenumber_per_cm": {"0 to 50": [1.6, 0.938, 5.9, 0.18, 0.1], "50 to 100": [10.2, 0.455, 17.7, 0.28, 1.2], "100 to 150": [13.2, 0.415, 20.4, 0.31, 2.1], "150 to 200": [9.9, 0.389, 14.1, 0.35, 3.9], "200 to 250": [8.6, 0.254, 7.6, 0.35, 5.7], "250 to 300": [6.9, 0.181, 4.2, 0.29, 10.6], "300 to 350": [7.4, 0.244, 5.7, 0.28, 16.4], "350 to 400": [7.1, 0.289, 6.1, 0.29, 20.6], "400 to 450": [7.2, 0.293, 5.8, 0.29, 15.4], "450 to 500": [6.9, 0.267, 4.7, 0.28, 9.9], "500 to 550": [6.8, 0.237, 3.7, 0.26, 5.7], "550 to 600": [6.1, 0.206, 2.7, 0.21, 3.8], "600 to 650": [5.1, 0.123, 1.2, 0.14, 3.0], "650 to 700": [2.5, 0.055, 0.2, 0.07, 1.4], "700 to 750": [0.3, 0.005, 0.0, 0.02, 0.2], "750 to 800": [0.1, 0.002, 0.0, 0.02, 0.0]}}, "dielectric_response": {"method": "Perturbation theory in r²SCAN+rVV10 by our DFT code, on a shifted 2×2×2 mesh, with the ions' part from the harmonic modes at Γ. One soft mode can dominate that part in a cell, so these are medians over every cell.", "known_error": "These weren't themselves checked against measurements. In 356 oxide cells both constants were a median 2% above those of a method in VASP, whose static constant erred by about 25% against measured oxides. That one was 1.6 to 1.8 times too high for five of nine films with much La or Zr, and only 0.4 to 0.6 of the four highest measured constants, those of Nb₂O₅, SrTa₂O₆, LaLuO₃ and a bismuth borate.", "electronic_dielectric_constant": 4.58, "static_dielectric_constant": 15.1, "mean_born_charges_e": {"In": 3.25, "O": -2.17, "Zn": 2.16}}, "run_times": ["r²SCAN+rVV10 relaxation, perturbation theory with a field and Allen–Feldman sums in our DFT code, 6 runs (98 to 103 atoms): 647 to 854 s each on 16 vCPUs (AMD EPYC)."]}